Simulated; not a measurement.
{"formula": "Y3Mn2N6", "space_group": "I4/mmm", "property": "electric field gradients and quadrupole couplings", "method": {"name": "r²SCAN", "program": "dft", "known_error": "In our tests on 74 crystals, none a known magnet or with a U, 83 quadrupole couplings lay typically 10% from the measured ones, but small ones can be far off, and in four salts with nearly degenerate d orbitals Fe's Mössbauer splittings were mostly 1.6 to 3 times too large."}, "notes": ["The gradients are for atoms at rest. Vzz is the tensor's principal value of largest size. A coupling is the size of eQVzz/h, for the isotope's tabulated quadrupole moment Q (Stone, IAEA, INDC(NDS)-0833, 2021). A site's number counts its element's sites in the structure's order.", "The gradients are those of the magnetic state, whose order, uneven filling of the orbitals or slight distortion can give a site a gradient or an asymmetry that the structure's symmetry forbids. Where it makes a site's atoms differ, the largest is given. An NQR line leaves out the hyperfine field of that order, which would split it.", "The remaining notes are on the crystal's structure and ground state.", "r²SCAN can give a metal moments that are too large, or that the real one lacks, and can choose the wrong order."], "caution": "Some of these results are doubtful; see the notes after them.", "structure": {"cell": {"a": 3.737, "c": 18.9}, "sites": [["Y", "2a", 0, 0, 0], ["Y", "4e", 0, 0, 0.1788], ["Mn", "4e", 0, 0, 0.3951], ["N", "4e", 0, 0, 0.3009], ["N", "8g", 0, 0.5, 0.0845]], "relaxed_in": "r²SCAN", "starting_structure": "a calculated one from the Alexandria database"}, "values": {"sites": {"Y1": {"Vzz_1e21_V_per_m2": -6.09, "asymmetry": 0.0}, "Y2": {"Vzz_1e21_V_per_m2": -7.77, "asymmetry": 0.0}, "Mn": {"Vzz_1e21_V_per_m2": 6.48, "asymmetry": 0.0, "Vzz_axis": "along c (towards a neighbouring N)", "isotope": "55Mn", "quadrupole_coupling_size_MHz": 51.7, "highest_NQR_line_MHz": 15.5}, "N1": {"Vzz_1e21_V_per_m2": 0.94, "asymmetry": 0.0, "isotope": "14N", "quadrupole_coupling_size_MHz": 0.465, "highest_NQR_line_MHz": 0.349}, "N2": {"Vzz_1e21_V_per_m2": -3.11, "asymmetry": 0.93, "isotope": "14N", "quadrupole_coupling_size_MHz": 1.54, "highest_NQR_line_MHz": 1.51}}}, "ground_state": {"method": "r²SCAN", "program": "dft", "energy_above_hull_meV_per_atom": 104, "magnetic_order": "antiferromagnetic"}, "notes_on_the_results": {"notes": ["By Löwdin's projections, Mn's d orbitals hold 5.36 electrons, and dxy + dx²−y² − (dxz + dyz)/2 − dz² is 0.00, with z along the axis of Vzz. These counts move charge from anions to cations, so they compare only between sites with like neighbours, and to about 0.03 electron. A positive imbalance makes Vzz more positive, but uneven p orbitals, which aren't counted, often outweigh it.", "At Y1, Y2, N1 and N2, a coarser mesh of k-points may change the gradient by up to a quarter, or by 0.04 × 10²¹ V/m² where it is small.", "Where the asymmetry is near 1, Vzz's sign and axis say little."]}, "run_times": {"this_property": ["r²SCAN single point with electric field gradients, 2 runs (11 atoms, spin-polarised): 27 s (675 k-points) and 74 s (1,600 k-points) on 16 vCPUs (Intel Xeon).", "r²SCAN single point (11 atoms, 675 k-points, spin-polarised): 32 s on 16 vCPUs (Intel Xeon).", "Together these used 35 vCPU-minutes."]}}